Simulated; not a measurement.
{"formula": "Na4Ag", "space_group": "I4_1/a", "property": "plasma frequency and Fermi velocity", "method": {"name": "r²SCAN", "program": "The DFT code and BoltzTraP2 26.3.1", "known_error": "In our tests on 28 metals, its plasma frequencies missed the measured ones by 13% in the median and were mostly too high, most of all in the magnets Fe and FeSn, at 1.7 and 2.6 times the measured."}, "notes": ["BoltzTraP2 interpolated the bands from 658 irreducible k-points. The sums over the Fermi surface are at 300 K, without spin–orbit coupling. The plasma frequency is Drude's, unscreened. All electrons are taken to have one mean free path λ, which isn't calculated. Correlations that make electrons heavier are left out."], "structure": {"origin_choice": 2, "cell": {"a": 6.634, "c": 14.642}, "sites": [["Na", "16f", 0.1476, 0.0162, 0.2959], ["Ag", "4a", 0, 0.25, 0.125]], "relaxed_in": "r²SCAN", "starting_structure": "a calculated one from the Alexandria database"}, "values": {"plasma_frequency_eV": 4.14, "rms_fermi_velocity_1e5_m_per_s": 7.4, "resistivity_times_mean_free_path_1e-16_ohm_m2": 21.8, "lowest_plasma_frequency_eV": 4.12, "highest_plasma_frequency_eV": 4.17, "resistivity_times_mean_free_path_along_best_axis_1e-16_ohm_m2": 21.7, "resistivity_times_mean_free_path_along_worst_axis_1e-16_ohm_m2": 22.1}, "ground_state": {"method": "r²SCAN", "program": "dft", "energy_above_hull_meV_per_atom": 68, "magnetic_order": "none"}, "notes_on_the_results": {"notes": ["The plasma frequency is 4.12 eV in the ab plane and 4.17 along c, with a root mean square of 4.14.", "The resistivity times λ is 21.7 × 10⁻¹⁶ Ω m² in the ab plane and 22.1 along c, with a harmonic mean of 21.8.", "The remaining notes are on the crystal's structure and ground state.", "Another structure of this formula, one from Alexandria in space group Ibam, lies 38 meV per atom below the crystal."]}, "run_times": {"this_property": ["r²SCAN single point with band energies (10 atoms, 144 k-points, bands at 39 k-points): 13 s on 4 vCPUs (AMD EPYC).", "r²SCAN single point with band energies, 6 runs (10 atoms, 144 k-points): from 6 s (bands at 92 k-points) to 28 s (bands at 281 k-points) on 16 vCPUs, summing to 99 s.", "BoltzTraP2, band interpolation and Boltzmann transport, 4 runs (10 atoms, 6 bands): from 5 s (658 irreducible k-points) to 6 s (281 irreducible k-points) on 4 vCPUs (AMD EPYC), summing to 23 s.", "Together these used 29 vCPU-minutes."]}}